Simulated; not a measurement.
{"formula": "Ca3V2O3S4", "space_group": "P6_3", "property": "relaxed structure and formation energy", "method": {"name": "r²SCAN", "program": "dft", "known_error": "On compounds other than oxides and halides in our tests, it missed measured formation enthalpies by 0.06 eV per atom and volumes by 1.6% on average. Its competing phases and elements may have used one too. Put on one zero, their energies agreed within 0.13 meV per atom in nine of ten, but about one magnetic run in fifty ended in another state."}, "notes": ["A learned potential took the relaxation's first steps, and DFT finished it. No distortion of lower symmetry was looked for, except any that an order of spins or orbitals brings, so the crystal may be unstable against one.", "The hull is built from a list of measured and predicted phases of these elements, in the same method. Most of those were relaxed by a learned potential and then loosely by DFT, which in a few left the potential's cell as it was.", "In our tests the cohesive energies of 22 transition metals missed by 0.4 eV per atom on average, and a compound carries its elements' errors in proportion.", "A label such as V1 counts that element's sites, in the structure's order.", "Our list of phases has no other structure of this formula, so none was compared.", "r²SCAN can choose the wrong magnetic order, or give one to a crystal that really has none."], "caution": "Some of these results are doubtful; see the notes after them.", "structure": {"cell": {"a": 9.243, "c": 5.791}, "sites": [["Ca", "6c", 0.0582, 0.3765, 0], ["V", "2a", 0, 0, 0.2825], ["V", "2b", "1/3", "2/3", 0.6271], ["O", "6c", 0.1375, 0.5961, 0.7294], ["S", "2b", "1/3", "2/3", 0.2442], ["S", "6c", 0.0331, 0.2273, 0.5329]], "relaxed_in": "r²SCAN", "before_relaxation": {"source": "a guess, made by putting other elements into another crystal's structure, and relaxing or resizing it with learned potentials", "space_group": "P6_3", "cell": {"a": 9.381, "c": 5.685}, "sites": [["Ca", "6c", 0.0586, 0.3747, 0], ["V", "2a", 0, 0, 0.2629], ["V", "2b", "1/3", "2/3", 0.6184], ["O", "6c", 0.1371, 0.5907, 0.7197], ["S", "2b", "1/3", "2/3", 0.2302], ["S", "6c", 0.035, 0.2279, 0.5114]]}}, "values": {"formation_energy_eV_per_atom": -2.333, "energy_above_hull_meV_per_atom": 28, "cohesive_energy_eV_per_atom": 5.33, "band_gap_eV": 0.19, "gap_is_direct": false, "least_direct_gap_eV": 0.24, "density_g_per_cm3": 3.09, "volume_Å3_per_atom": 17.85, "magnetic_order": "ferromagnetic", "kind_of_order_is_decided_in_this_method": false, "net_moment_μB_per_formula_unit": 2.0, "dimensions_of_bonding": 3, "is_polar": true, "nearest_neighbours_Å": {"V–O": 1.69, "V–S": 2.22, "Ca–O": 2.36}, "neighbours": {"Ca": "3 O (1 at 2.36, 1 at 2.37 and 1 at 3.18 Å, the nearest two 102° apart) and 5 S at 2.82 to 3.34 Å [1 more S at 3.74 Å]", "V1": "6 S at 2.44 Å and 2 V at 2.90 Å [VS₆ octahedron]", "V2": "3 O at 1.69 Å and 1 S at 2.22 Å [VO₃S tetrahedron]", "O": "1 V at 1.69 Å and 3 Ca (1 at 2.36, 1 at 2.37 and 1 at 3.18 Å)", "S1": "1 V at 2.22 Å and 3 Ca at 2.97 Å", "S2": "2 V at 2.44 Å (73° apart) and 4 Ca at 2.82 to 3.34 Å"}, "shortest_distances_of_other_pairs_Å": {"Ca–V": 3.39}, "lowest_mixture_of_other_formulas": [{"formula": "Ca2V2O7", "space_group": "P-1", "share_of_atoms": 0.393, "formation_energy_eV_per_atom": -3.016, "structure_is_from": "the Materials Project"}, {"formula": "CaS", "space_group": "Fm-3m", "share_of_atoms": 0.357, "formation_energy_eV_per_atom": -2.461, "structure_is_from": "the Materials Project"}, {"formula": "V5S8", "space_group": "C2/m", "share_of_atoms": 0.245, "formation_energy_eV_per_atom": -1.2, "structure_is_from": "the Materials Project"}, {"formula": "VS4", "space_group": "C2/c", "share_of_atoms": 0.005, "formation_energy_eV_per_atom": -0.657, "structure_is_from": "the Materials Project"}], "energy_above_that_mixture_meV_per_atom": 28}, "notes_on_the_results": {"notes": ["Through its 3 O and 5 S, Ca shares faces with 2 Ca and 2 V, edges with 4 Ca and 1 V, and corners with 6 Ca and 4 V. Through its 6 S, V1 shares faces with 6 Ca and 2 V, and corners with 6 Ca. Through its 3 O and 1 S, V2 shares edges with 3 Ca, and corners with 6 Ca.", "The formation energy is relative to fcc Ca, bcc V, O₂ molecules and orthorhombic S₈.", "The relaxed crystal is itself among the listed phases, one built by analogy with a form of Ba₃V₂O₃S₄.", "The magnetic order is undecided, since the lowest states are too close to rank with confidence.", "A distortion to a lower symmetry shifts atoms by up to 0.01 Å, which is averaged out in the structure that is given.", "The band gap is indirect, from a point near k = (0.44, 0.06, 0.42) to a point near k = (0.5, 0, 0.25). Both edges of the gap belong to the majority spin. The least direct gap within one spin lies at a point near k = (0.47, 0.02, 0.35). Here k is in the reciprocal axes of the conventional cell.", "Without a U, the gap in r²SCAN of a compound with moments on an open d shell can be several times too narrow."]}, "run_times": {"relaxation_and_ground_state": ["The learned potential PET-OMat, first guess at the structure, which DFT may not use (24 atoms): 15 s on 4 vCPUs (AMD EPYC).", "r²SCAN single point (24 atoms, 36 k-points, spin-polarised): 2.1 min on 4 vCPUs (AMD EPYC).", "r²SCAN single point, 8 runs (spin-polarised): from 21 s (24 atoms, 80 k-points, light settings) to 88 s (48 atoms, 100 k-points, light settings) on 16 vCPUs (AMD EPYC), summing to 7.8 min.", "r²SCAN relaxation (24 atoms, 112 k-points, spin-polarised, 9 steps): 4.5 min on 16 vCPUs (AMD EPYC).", "r²SCAN single point, 20 runs: from 13 s (24 atoms, 175 k-points, light settings) to 8.6 min (48 atoms, 144 k-points, spin-polarised, light settings) on 16 vCPUs (AMD EPYC), summing to 42 min.", "r²SCAN relaxation, 5 runs (spin-polarised): from 64 s (24 atoms, 96 k-points, 2 steps) to 4.2 min (24 atoms, 48 k-points, 19 steps) on 16 vCPUs (AMD EPYC), summing to 11 min.", "r²SCAN single point with band energies, 4 runs (24 atoms, 96 k-points, spin-polarised): from 66 s (bands at 17 k-points) to 2.0 min (bands at 117 k-points) on 16 vCPUs, summing to 6.5 min.", "Together these used 19 vCPU-hours."]}}